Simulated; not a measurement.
{"film": "amorphous Ga–Zn oxide (Ga:Zn = 1:2)", "defect": "one added H", "method": "Plane-wave PAW DFT in VASP 6.6.1, with the potentials In_d, Ga_d_GW, Zn, O and H, at 450 eV, in a periodic amorphous cell of about 72 metal atoms, made self-consistent at the one k-point (¼, ¼, ¼). Each run begins with a rough one in PBEsol, which in a charged cell gives a BRMIX warning, as it starts from neutral atoms. Every run is a single point at a structure that r²SCAN relaxed in our DFT code, in a cell that a learned potential had quenched. A defect's structure is a minimum from a search about one site. It needn't be the lowest there, nor its charge the stable one. The cell has one defect for about 100 O, and a uniform background cancels any charge. Its O are matched to the perfect film's by the least movement, which also names any vacant site, and a distance from the defect is from the nearest of that site and its H. r²SCAN and LAK are meta-GGAs, and HSE06 is a screened hybrid. A quadrupole coupling, as NMR sees it, is C_Q = eQV_zz/h, where V_zz is the largest principal value in size of the electric field gradient at the nucleus, with the atoms at rest and no spin. η is that tensor's asymmetry, from 0 to 1, and near 1 the sign of C_Q means little. Q is 2.85783 for ²H, −25.58 for ¹⁷O, 772 for ¹¹⁵In, 107 for ⁷¹Ga and 122 for ⁶⁷Zn, in mb (Pyykkö, Mol. Phys. 116, 1328, 2018), the last good to 8%. The cores are frozen, so their polarisation is left out. The atoms described are any H, any hydroxyl's O, the nearest metal to any H on metal and, where electrons are trapped, the nearby metal or pair of metals whose spheres gain most s electrons in r²SCAN. Beside an H, those must also match the metals that hold the electrons in our DFT code. If that leaves no O or no metal, the most changed one is added, which is that within 4 Å whose 1s level the defect moves most, up or down. In, Ga and Zn count as bonded to O within 2.65, 2.35 and 2.5 Å, and to H within 2.45, 2.2 and 2.25, and H to O within 1.3.", "film's_making": "The film is modelled by 7 cubic, periodic and stoichiometric cells of 156 atoms, with no surface and no hydrogen of their own. A learned potential cooled each from a melt, at 30 K/ps from 1,900 to 700 K, at no pressure. Most compositions were cooled more slowly, but those like this one then tend to crystallise. 1 more of this film's cells was dropped for beginning to crystallise. r²SCAN relaxed the cells to zero pressure, though a cube keeps a shear stress of about 1 GPa, and aged them: it put a vacancy (neutral, and +2) or a proton at each O, or a hydride beside each metal atom, relaxed, undid that and relaxed again, and kept any form that was over 0.04 eV lower with no O–O or metal–metal bond. A wider search can still find lower ones. A sputtered or ALD film isn't made so, and its structure may differ.", "known_errors": "Against PySCF's r²SCAN with all electrons in 11 small molecules, the gradients at In, Ga and Zn were on average 10 to 12% too small with the usual potentials, and 2 to 4% with semicore ones, which free the next s and p shells. With either they were about 4% too small at O, and 3% too large at H. In four cells of amorphous InGaZnO₄, semicore potentials raised In's by 10%, Ga's by 9% and Zn's by 4%. No value here is corrected for that. In five defects' cells with the usual potentials, a cutoff of 600 eV or four k-points moved an element's in r²SCAN by under 1% on average. No larger cell was tried, and no second code has repeated a film.", "lab_check": "Against seven measured couplings of Zn, Ga and O in crystalline oxides and hydroxides, r²SCAN's median miss was 20%, which misses our bar of 15%, LAK's 20% and HSE06's 18%. r²SCAN's were 20 to 26% too small at three Ga, 43% at the one Zn, and up to 17% too large at three O. With semicore potentials, which we tried afterwards, its median miss was 18%. We found none at In or H, or in a film.", "series": "Quadrupole couplings: added H atoms in amorphous Ga–Zn oxide (Ga:Zn = 1:2)", "cell": {"name": "cell 2, site 131", "atoms_with_no_defect": "Ga24 Zn48 O84", "side_Å": 12.45, "film's_density_g/cm³": 5.14}, "charge": "−1", "hydrogen_is": "H on metal", "atoms_within_4_Å_of_the_defect_or_described_below,_by_their_numbers_in_this_cell,_xyz_in_Å": "H 156: 0.00 0.00 0.00; Zn 26: -1.42 -0.83 0.00; Zn 53: 1.59 -0.39 0.74; O 98: 0.56 0.52 2.34; O 104: -0.91 -1.68 -1.88; O 79: 2.53 0.59 -0.66; O 131: -0.12 1.54 -2.21; O 112: 1.50 -2.25 -0.24; O 110: -2.64 0.71 -0.60; Ga 2: 1.57 1.80 -1.52; O 143: -1.22 -1.86 1.81; Ga 23: -1.57 2.12 -1.17; Ga 4: 0.88 -2.19 -1.98; O 84: -0.93 2.93 0.36; Zn 37: -0.77 -0.13 -3.16; Ga 18: -0.31 -0.93 3.12; Ga 0: -0.12 2.25 2.56; O 130: 1.30 -0.92 -3.23; Zn 29: -3.24 1.20 1.22; O 116: -3.01 -2.14 -0.13; O 96: 3.32 -0.87 1.85; O 152: -2.07 2.21 2.54; Zn 68: -0.92 -3.70 1.13", "about_this_form": ["This form came from a search for H on metal, which usually isn't the lowest at this charge: in r²SCAN a hydroxyl beside a metal–metal bond is often lower."], "nuclei": [{"nucleus": "²H of atom 156", "is": "an H on metal", "neighbours_(and_how_many_O_each_metal_has)": "Zn at 1.64 Å (4 O), Zn at 1.79 Å (4 O); nearest O at 2.46 and 2.68 Å", "C_Q_MHz": {"r²SCAN": 0.06, "LAK": 0.062, "HSE06": 0.063}, "η": {"r²SCAN": 0.32, "LAK": 0.33, "HSE06": 0.33}}, {"nucleus": "¹⁷O of atom 98", "is": "the most changed O within 4 Å", "neighbours_(and_how_many_O_each_metal_has)": "Ga at 1.86 Å (4 O), Ga at 1.88 Å (4 O), Zn at 2.11 Å (4 O)", "from_the_defect_Å": 2.46, "in_the_perfect_film": "Ga at 1.88 Å (4 O), Ga at 1.93 Å (5 O), Zn at 2.03 Å (4 O)", "moved_from_there_Å": 0.43, "in_the_perfect_film_in_r²SCAN": {"C_Q_MHz": 5.77, "η": 0.48}, "C_Q_MHz": {"r²SCAN": 6.37, "LAK": 6.05, "HSE06": 6.52}, "η": {"r²SCAN": 0.63, "LAK": 0.64, "HSE06": 0.65}}, {"nucleus": "⁶⁷Zn of atom 26", "is": "the nearest metal to an H on metal", "neighbours": "O at 2.05, 2.06, 2.09 and 2.12 Å; H at 1.64 Å; nearest metal Ga at 2.81 Å", "from_the_defect_Å": 1.64, "in_the_perfect_film": "O at 1.94, 1.95, 2.01 and 2.02 Å; nearest metal Ga at 2.73 Å", "moved_from_there_Å": 0.3, "in_the_perfect_film_in_r²SCAN": {"C_Q_MHz": -18.5, "η": 0.42}, "C_Q_MHz": {"r²SCAN": -22.0, "LAK": -22.8, "HSE06": -23.2}, "η": {"r²SCAN": 0.91, "LAK": 0.9, "HSE06": 0.86}}], "other_atoms_within_4_Å": {"columns": "the atom (and its neighbours), its distance from the defect in Å, C_Q in MHz in the perfect film in r²SCAN, the same here in r²SCAN, LAK and HSE06, and η here in r²SCAN", "rows": ["Zn 53 (4 O and 1 H, was 4 O) 1.79 8.9 10.3 10.8 10.8 0.35", "O 104 (Ga2Zn2) 2.68 -1.78 2.58 2.47 2.71 0.39", "O 79 (GaZn2) 2.68 5.51 5.38 5.06 5.52 0.45", "O 131 (Ga2Zn2, was Ga2Zn) 2.70 4.34 4.09 3.86 4.25 0.37", "O 112 (Ga2Zn) 2.72 5.56 5.16 4.77 5.36 0.64", "O 110 (GaZn3) 2.79 1.82 2.21 2.14 2.30 0.45", "Ga 2 (4 O) 2.83 26.5 27.4 27.4 28.5 0.88", "O 143 (GaZn3) 2.87 2.40 -2.89 -2.75 -3.06 0.19", "Ga 23 (4 O) 2.88 -11.7 -10.3 -10.2 -10.8 0.29", "Ga 4 (4 O) 3.08 13.1 -13.9 -13.8 -14.6 0.56", "O 84 (GaZn2, was Ga2Zn2) 3.09 -2.75 -3.33 -3.17 -3.49 0.24", "Zn 37 (5 O) 3.26 -15.7 16.7 17.1 16.9 0.44", "Ga 18 (4 O) 3.27 -10.7 6.7 6.7 7.1 0.81", "Ga 0 (4 O, was 5 O) 3.41 -9.8 -12.5 -12.7 -13.1 0.68", "O 130 (GaZn3) 3.60 3.74 3.22 3.03 3.32 0.61", "Zn 29 (4 O) 3.67 7.0 6.1 -6.3 -6.4 0.99", "O 116 (GaZn3) 3.70 -4.27 -3.87 -3.73 -4.02 0.67", "O 96 (GaZn3) 3.90 -2.43 -2.61 -2.54 -2.73 0.63", "O 152 (GaZn3) 3.95 -2.61 -2.87 -2.69 -3.00 0.66", "Zn 68 (4 O) 3.98 -22.1 23.3 23.8 23.6 0.88"]}, "run_times": ["r²SCAN ground state, with core levels and field gradients, in VASP, 2 runs (156 to 157 atoms): 372 to 499 s each on 16 vCPUs (Intel Xeon).", "LAK ground state, with core levels and field gradients, in VASP (157 atoms): 539 s on 16 vCPUs (Intel Xeon).", "HSE06 ground state, with core levels and field gradients, in VASP (157 atoms): 2,405 s on 16 vCPUs (AMD EPYC)."]}